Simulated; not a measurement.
{"formula": "RbZnPuTe3", "space_group": "Cmcm", "property": "electric field gradients and quadrupole couplings", "method": {"name": "r²SCAN+rVV10", "program": "dft", "known_error": "In our tests on 74 crystals, none a known magnet or with a U, 83 quadrupole couplings lay typically 10% from the measured ones, but small ones can be far off, and in four salts with nearly degenerate d orbitals Fe's Mössbauer splittings were mostly 1.6 to 3 times too large."}, "notes": ["The gradients are for atoms at rest. Vzz is the tensor's principal value of largest size. A coupling is the size of eQVzz/h, for the isotope's tabulated quadrupole moment Q (Stone, IAEA, INDC(NDS)-0833, 2021). A site's number counts its element's sites in the structure's order.", "Spin–orbit coupling is left out, which can move the gradients at and beside Pu and Te. In our tests it moved some heavy elements' by next to nothing, and Bi's in Bi₂Se₃ by over half.", "The gradients are those of the magnetic state, whose order, uneven filling of the orbitals or slight distortion can give a site a gradient or an asymmetry that the structure's symmetry forbids. Where it makes a site's atoms differ, the largest is given. An NQR line leaves out the hyperfine field of that order, which would split it.", "The remaining notes are on the crystal's structure and ground state.", "A partly filled 5f shell has several states in r²SCAN, and a calculation can end in one that is up to 0.1 eV per atom above the lowest, with another gap and another ranking of the magnetic orders.", "r²SCAN+rVV10 can choose the wrong magnetic order, or give one to a crystal that really has none."], "caution": "Some of these results are doubtful; see the notes after them.", "structure": {"cell": {"a": 4.44, "b": 15.887, "c": 11.847}, "sites": [["Rb", "4c", 0, 0.2541, 0.25], ["Zn", "4c", 0, 0.54, 0.25], ["Pu", "4a", 0, 0, 0], ["Te", "4c", 0, 0.9361, 0.25], ["Te", "8f", 0, 0.3692, 0.564]], "relaxed_in": "r²SCAN+rVV10", "starting_structure": "a calculated one from the Alexandria database"}, "values": {"sites": {"Rb": {"Vzz_1e21_V_per_m2": -0.189, "asymmetry": 0.33, "isotope": "87Rb", "quadrupole_coupling_size_MHz": 0.611, "highest_NQR_line_MHz": 0.311}, "Zn": {"Vzz_1e21_V_per_m2": -3.13, "asymmetry": 0.47, "Vzz_axis": "along c", "isotope": "67Zn", "quadrupole_coupling_size_MHz": 9.22, "highest_NQR_line_MHz": 2.66}, "Pu": {"Vzz_1e21_V_per_m2": null}, "Te1": {"Vzz_1e21_V_per_m2": -20.4, "asymmetry": 0.98}, "Te2": {"Vzz_1e21_V_per_m2": 23.8, "asymmetry": 0.02}}}, "ground_state": {"method": "r²SCAN+rVV10", "program": "dft", "energy_above_hull_meV_per_atom": 0, "magnetic_order": "ferromagnetic", "kind_of_order_is_decided_in_this_method": false}, "notes_on_the_results": {"notes": ["In 10²¹ V/m², Vzz comes out as +11.2 (asymmetry 0.22) at Pu. That isn't given as a value, since the f shell may be partly filled, and this calculation can't be relied on for which of its orbitals are filled.", "Where the asymmetry is near 1, Vzz's sign and axis say little.", "The remaining notes are on the crystal's structure and ground state.", "The ground state's moments on plutonium are the spins alone, without the orbital moments that spin–orbit coupling brings. The real moments on plutonium, and their order, may be quite different, or they may vanish.", "The magnetic order is undecided, since the lowest states are too close to rank with confidence.", "The gap depends on the order: in r²SCAN+rVV10 and on the same k-points, another state, with opposed spins and no net moment, has a gap that is 0.07 eV wider.", "In r²SCAN+rVV10, a gap as narrow as this crystal's is often half the real one, or less."]}, "run_times": {"this_property": ["r²SCAN+rVV10 single point with electric field gradients (12 atoms, 120 k-points, spin-polarised): 55 s on 16 vCPUs (AMD EPYC)."]}}